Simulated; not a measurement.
{"formula": "InBi", "space_group": "Fm-3m", "property": "band gap", "method": {"name": "HSE06, without phonons or spin–orbit coupling", "program": "dft", "known_error": "In our tests HSE06 closed several narrow gaps, of up to 0.3 eV, and an optical one of 0.75 eV. A zero can also be false where the real crystal has a lower symmetry."}, "caution": "The crystal's structure or ground state is in some doubt; see the notes after the results.", "values": {"band_gap_eV": 0.0, "band_gap_with_spin_orbit_eV": null}, "structure": {"cell": {"a": 6.219}, "sites": [["In", "4a", 0, 0, 0], ["Bi", "4b", 0.5, 0.5, 0.5]], "relaxed_in": "r²SCAN+rVV10", "starting_structure": "a calculated one from the Alexandria database"}, "ground_state": {"method": "r²SCAN+rVV10", "program": "dft", "energy_above_hull_meV_per_atom": 60, "band_gap_eV": 0.0, "band_gap_with_spin_orbit_eV": 0.0, "magnetic_order": "none"}, "notes_on_the_results": {"notes": ["HSE06 with spin–orbit coupling wasn't run, since so plain a metal would have no gap with it either.", "The remaining notes are on the crystal's structure and ground state.", "The crystal's relaxation began in space group Imm2 with 6 atoms in the primitive cell, and ended within 0.03 Å of the higher symmetry of space group Fm-3m.", "The crystal lies 60 meV per atom above another structure of this formula, one from the Materials Project in space group F-43m.", "Another structure of this formula, a measured one (COD 9008957) in space group P4/nmm, lies 47 meV per atom below the crystal.", "Spin–orbit coupling takes the ground state's density of states at the Fermi level from 0.61 to 0.46 per eV per atom."]}, "run_times": {"this_property": ["HSE06 single point with band energies (2 atoms, 6×6×6 k-mesh, bands at 2 k-points): 13 s on 16 vCPUs (Intel Xeon)."]}}